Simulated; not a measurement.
{"formula": "FeTiWO6", "space_group": "P4_2nm", "property": "phonon spectrum", "method": {"name": "harmonic phonons by finite displacements in r²SCAN+U", "program": "Our DFT code for the forces and phonopy 4.13 for the interpolation, with our own scripts for the force constants and sums", "known_error": "In our tests of r²SCAN, 11 of 136 crystals with a measured structure had an imaginary mode, and in 7 crystals whose lowest mode was at 20i to 73i cm⁻¹, VASP's lay within 9 cm⁻¹ of it."}, "notes": ["The force constants are from frozen waves at 8 distinct wavevectors, on a superlattice that is at least 9 Å across.", "Its magnetic state has less symmetry than its space group, as has any distortion that comes with it, which can split modes, and where it makes two kinds of one named point, the softer is listed.", "The LO–TO splitting is from Born charges and ε∞ found by perturbation theory in our DFT code with PBEsol+U, on the crystal as relaxed in PBEsol+U, with a U of 3.5 eV on Fe and 6.2 eV on W, so the longitudinal modes and the highest frequency are less sure than the rest.", "The zone's boundary is listed only where a wave doubles the cell.", "The dispersion's lines are in the reciprocal axes of the conventional cell, and run from Γ up to the wave that doubles the primitive cell. A point with * is interpolated, which is least sure for the lowest branches, and can make a real mode imaginary. At ζ = 0 the longitudinal modes have their shift for that direction. On a superlattice under 10 Å across, a low mode with * can be off by half or more, as one was in our test of HfVGe. The moments make some equivalent directions unlike. Each line is only one of those, and its indices don't say which.", "A negative frequency is an imaginary one.", "The values leave out spin–orbit coupling.", "The remaining notes are on the crystal's structure and ground state.", "In our tests on oxides, the gap in r²SCAN with a U missed measured ones by 0.5 eV on average, and was about as often too wide as too narrow.", "r²SCAN+U can choose the wrong magnetic order, or give one to a crystal that really has none."], "caution": "Some of these results are doubtful; see the notes after them.", "structure": {"cell": {"a": 4.691, "c": 8.964}, "sites": [["Fe", "2a", 0, 0, 0], ["Ti", "2a", 0, 0, 0.3294], ["W", "2a", 0, 0, 0.6687], ["O", "4c", 0.1867, 0.1867, 0.5022], ["O", "4c", 0.2066, 0.2066, 0.8152], ["O", "4c", 0.2109, 0.2109, 0.1779]], "relaxed_in": "r²SCAN+U (U = 2.5 eV on Fe, 1.4 eV on Ti and 3 eV on W)", "starting_structure": "a calculated one from the Alexandria database"}, "values": {"has_imaginary_modes": true, "most_imaginary_frequency_cm-1": -65, "most_imaginary_at": "M", "highest_frequency_cm-1": 879, "optical_frequencies_at_gamma_cm-1": [-65, -65, 128, 134, 138, 138, 170, 170, 181, 205, 207, 207, 215, 215, 222, 234, 269, 269, 274, 304, 304, 306, 311, 311, 315, 320, 406, 406, 414, 425, 425, 430, 447, 447, 451, 455, 504, 524, 529, 529, 541, 541, 581, 602, 602, 603, 645, 667, 715, 856, 879], "frequencies_at_zone_boundary_cm-1": {"M": [-65, -65, 65, 65, 103, 103, 133, 133, 171, 171, 211, 211, 218, 218, 225, 225, 247, 247, 265, 265, 302, 302, 306, 306, 346, 346, 356, 356, 357, 357, 360, 360, 381, 381, 431, 431, 449, 449, 470, 470, 483, 483, 515, 515, 558, 558, 601, 601, 675, 675, 783, 783, 842, 842], "Z": [-55, -55, 59, 59, 77, 77, 125, 125, 147, 147, 187, 187, 188, 188, 190, 190, 232, 232, 281, 281, 283, 283, 300, 300, 307, 307, 318, 318, 404, 404, 435, 435, 437, 437, 439, 439, 442, 442, 502, 502, 531, 531, 535, 535, 590, 590, 605, 605, 644, 644, 719, 719, 869, 869], "A": [-53, -53, 65, 65, 129, 129, 136, 143, 176, 176, 188, 193, 207, 207, 223, 223, 246, 248, 248, 248, 299, 301, 304, 322, 347, 347, 352, 359, 361, 368, 368, 385, 386, 386, 423, 433, 453, 453, 468, 468, 479, 483, 514, 514, 550, 550, 605, 605, 672, 678, 783, 785, 839, 841], "X": [-17, -16, 115, 115, 128, 128, 146, 147, 163, 163, 168, 168, 215, 215, 222, 222, 243, 243, 269, 269, 277, 277, 286, 286, 313, 313, 350, 350, 375, 375, 384, 384, 413, 413, 423, 423, 446, 446, 487, 487, 516, 516, 545, 545, 572, 572, 633, 633, 654, 654, 787, 787, 853, 854], "R": [32, 32, 112, 112, 118, 118, 148, 148, 159, 159, 192, 192, 203, 203, 217, 217, 233, 233, 253, 253, 273, 273, 294, 294, 318, 318, 348, 348, 379, 379, 394, 394, 407, 407, 431, 431, 456, 456, 475, 475, 514, 514, 546, 546, 569, 569, 631, 631, 656, 656, 792, 792, 846, 846]}, "dispersion_cm-1": {"(ζ, 0, 0)": {"ζ = 0": [-65, -63, 0, 0, 0, 128, 134, 138, 147, 170, 172, 181, 205, 207, 207, 215, 222, 234, 267, 269, 274, 304, 304, 306, 311, 311, 315, 320, 367, 406, 414, 414, 425, 430, 432, 447, 451, 455, 461, 504, 524, 529, 530, 541, 581, 594, 603, 603, 645, 667, 715, 795, 856, 879], "ζ = 1/4*": [-48, 37, 61, 90, 106, 116, 141, 142, 161, 179, 185, 186, 186, 195, 210, 223, 236, 240, 261, 262, 281, 284, 296, 306, 308, 309, 331, 335, 374, 381, 408, 411, 416, 424, 424, 424, 447, 453, 482, 490, 519, 521, 535, 547, 572, 588, 608, 615, 658, 669, 739, 805, 849, 870], "ζ = 1/2": [-17, -16, 115, 115, 128, 128, 146, 147, 163, 163, 168, 168, 215, 215, 222, 222, 243, 243, 269, 269, 277, 277, 286, 286, 313, 313, 350, 350, 375, 375, 384, 384, 413, 413, 423, 423, 446, 446, 487, 487, 516, 516, 545, 545, 572, 572, 633, 633, 654, 654, 787, 787, 853, 854]}, "(ζ, ζ, 0)": {"ζ = 0": [-65, -63, 0, 0, 0, 128, 134, 138, 147, 170, 172, 181, 205, 207, 207, 215, 222, 234, 267, 269, 274, 304, 304, 306, 311, 311, 315, 320, 367, 406, 414, 414, 425, 430, 432, 447, 451, 455, 461, 504, 524, 529, 530, 541, 581, 594, 603, 603, 645, 667, 715, 795, 856, 879], "ζ = 1/4*": [-41, 14, 70, 80, 115, 129, 134, 145, 167, 177, 185, 187, 209, 210, 236, 237, 238, 245, 254, 254, 279, 279, 291, 306, 308, 320, 329, 342, 366, 379, 390, 392, 405, 417, 422, 439, 445, 465, 465, 493, 507, 516, 529, 550, 554, 575, 603, 615, 645, 683, 751, 811, 845, 866], "ζ = 1/2": [-65, -65, 65, 65, 103, 103, 133, 133, 171, 171, 211, 211, 218, 218, 225, 225, 247, 247, 265, 265, 302, 302, 306, 306, 346, 346, 356, 356, 357, 357, 360, 360, 381, 381, 431, 431, 449, 449, 470, 470, 483, 483, 515, 515, 558, 558, 601, 601, 675, 675, 783, 783, 842, 842]}, "(0, 0, ζ)": {"ζ = 0": [-65, -65, 0, 0, 0, 128, 134, 138, 138, 170, 170, 181, 205, 207, 207, 215, 215, 224, 234, 269, 269, 304, 304, 306, 311, 311, 315, 320, 406, 406, 414, 425, 425, 430, 447, 447, 451, 454, 501, 504, 529, 529, 541, 541, 581, 598, 603, 603, 639, 645, 709, 715, 860, 879], "ζ = 1/4*": [-62, -61, 32, 32, 68, 112, 112, 133, 142, 167, 178, 178, 191, 197, 198, 213, 226, 226, 252, 275, 275, 302, 302, 305, 309, 309, 311, 320, 405, 405, 421, 429, 429, 434, 445, 445, 449, 449, 502, 503, 530, 530, 538, 538, 583, 596, 604, 604, 641, 646, 713, 717, 862, 876], "ζ = 1/2": [-55, -55, 59, 59, 77, 77, 125, 125, 147, 147, 187, 187, 188, 188, 190, 190, 232, 232, 281, 281, 283, 283, 300, 300, 307, 307, 318, 318, 404, 404, 435, 435, 437, 437, 439, 439, 442, 442, 502, 502, 531, 531, 535, 535, 590, 590, 605, 605, 644, 644, 719, 719, 869, 869]}}, "density_of_states": {"bin_width_cm-1": 50, "percent_of_modes": [2, 3, 8, 9, 10, 10, 8, 7, 10, 7, 7, 4, 4, 3, 1, 2, 3, 2], "percent_imaginary": 1.8}, "mean_frequency_cm-1": null, "zero_point_energy_meV_per_atom": null, "vibrational_entropy_J_per_K_mol_atoms": null, "isochoric_heat_capacity_J_per_K_mol_atoms": null}, "ground_state": {"method": "r²SCAN+U", "program": "our DFT code", "energy_above_hull_meV_per_atom": 33, "magnetic_order": "antiferromagnetic"}, "notes_on_the_results": {"notes": ["There are imaginary modes at 6 of the 8 wavevectors that were calculated. The lowest calculated mode is 65i cm⁻¹ at M. It has 66% of its kinetic energy on W and 32% on Ti, and moves the atoms mostly perpendicular to c. Ti moves furthest. So the crystal would distort at 0 K, unless zero-point motion prevents it. Heat can make such a structure stable, which harmonic phonons can't show.", "The optical frequencies at Γ are without the shift of the longitudinal modes, which takes none above the highest.", "The sums over the modes don't count as values, since they need every mode to be real. With every imaginary mode, which is 1.8% of all, taken as a real one of the same size, the sums over the zone give a mean frequency of 369 cm⁻¹, a zero-point energy of 68.6 meV per atom, and at 298 K an entropy of 19.3 and a heat capacity of 18.8 J/(K·mol of atoms). The lowest gap in the spectrum runs from 683 to 709 cm⁻¹.", "The forces are those of its calculated antiferromagnetic order at 0 K."]}, "run_times": {"this_property": ["Our DFT code, r²SCAN+U single point, 245 runs (spin-polarised): from 37 s (36 atoms, 64 k-points) to 5.1 min (72 atoms, 32 k-points) on 16 vCPUs, summing to 6.4 h.", "Our DFT code, PBEsol+U single point, 2 runs (36 atoms, 24 k-points, spin-polarised): 33 s each on 4 vCPUs (AMD EPYC).", "Our DFT code, PBEsol+U single point (36 atoms, 108 k-points, spin-polarised): 63 s on 16 vCPUs (AMD EPYC).", "Our DFT code, PBEsol+U search for the lowest filling of the orbitals (36 atoms, 12 k-points, spin-polarised, light settings): 3.4 min on 4 vCPUs (AMD EPYC).", "Our DFT code, PBEsol+U relaxation (36 atoms, 24 k-points, spin-polarised, 7 steps): 16 s on 16 vCPUs (AMD EPYC).", "Our DFT code, PBEsol+U single point with band energies, 3 runs (36 atoms, 108 k-points, spin-polarised): from 59 s (bands at 17 k-points) to 1.7 min (bands at 61 k-points) on 16 vCPUs (AMD EPYC), summing to 4.2 min.", "Our DFT code, PBEsol+U DFPT permittivity and Born charges with their ground state (36 atoms, 60 k-points, 240-point k-mesh for the field's response in a reduced basis, spin-polarised): 11 min on 32 vCPUs (AMD EPYC).", "phonopy, phonon spectrum and thermal properties from given force constants (18 atoms): 6 s on 4 vCPUs (AMD EPYC).", "phonopy, phonon density of states from given force constants (18 atoms): 2 s on 4 vCPUs (AMD EPYC).", "phonopy, phonon dispersion from given force constants (18 atoms): 2 s on 4 vCPUs (AMD EPYC).", "Together these used 110 vCPU-hours."]}}